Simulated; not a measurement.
{"formula": "Pt3CuZn", "space_group": "C2/c", "property": "electric field gradients and quadrupole couplings", "method": {"name": "r²SCAN", "program": "dft", "known_error": "These runs use's own PAW data, which differ from the ground state's."}, "notes": ["The gradients are for atoms at rest. Vzz is the tensor's principal value of largest size. A coupling is the size of eQVzz/h, for the isotope's tabulated quadrupole moment Q (Stone, IAEA, INDC(NDS)-0833, 2021). A site's number counts its element's sites in the structure's order.", "Spin–orbit coupling is left out, which can move the gradients at and beside Pt. In our tests it moved some heavy elements' by next to nothing, and Bi's in Bi₂Se₃ by over half."], "caution": "Some of these results are doubtful; see the notes after them.", "values": {"sites": {"Pt1": {"Vzz_1e21_V_per_m2": -4.33, "asymmetry": 0.82, "Vzz_axis": "at 46° to its shortest bond (to Cu)"}, "Pt2": {"Vzz_1e21_V_per_m2": 12.5, "asymmetry": 0.21, "Vzz_axis": "at 47° to its shortest bond (to Zn)"}, "Pt3": {"Vzz_1e21_V_per_m2": 5.36, "asymmetry": 0.64, "Vzz_axis": "along b (towards a neighbouring Pt)"}, "Cu": {"Vzz_1e21_V_per_m2": -1.95, "asymmetry": 0.2, "isotope": "63Cu", "quadrupole_coupling_size_MHz": 10.4, "highest_NQR_line_MHz": 5.22}, "Zn": {"Vzz_1e21_V_per_m2": -2.73, "asymmetry": 0.13, "isotope": "67Zn", "quadrupole_coupling_size_MHz": 8.06, "highest_NQR_line_MHz": 2.41}}}, "structure": {"cell": {"a": 4.585, "b": 14.058, "c": 4.583, "beta": 105.8}, "sites": [["Pt", "4e", 0, 0.0555, 0.25], ["Pt", "4e", 0, 0.2491, 0.25], ["Pt", "4e", 0, 0.4421, 0.25], ["Cu", "4e", 0, 0.8506, 0.25], ["Zn", "4e", 0, 0.6523, 0.25]], "relaxed_in": "r²SCAN", "starting_structure": "a calculated one from the Alexandria database"}, "ground_state": {"method": "r²SCAN", "program": "dft", "energy_above_hull_meV_per_atom": 42, "magnetic_order": "none"}, "notes_on_the_results": {"notes": ["By Löwdin's projections in the DFT code, Pt1's d orbitals hold 9.13 electrons, and dxy + dx²−y² − (dxz + dyz)/2 − dz² is +0.06, with z along the axis of Vzz; Pt2's d orbitals hold 9.22 electrons, and dxy + dx²−y² − (dxz + dyz)/2 − dz² is −0.14, with z along the axis of Vzz; Pt3's d orbitals hold 9.16 electrons, and dxy + dx²−y² − (dxz + dyz)/2 − dz² is +0.04, with z along the axis of Vzz. These counts move charge from anions to cations, so they compare only between sites with like neighbours, and to about 0.03 electron. A positive imbalance makes Vzz more positive, but uneven p orbitals, which aren't counted, often outweigh it.", "The gradient at Pt1, Pt2 and Pt3 is what is left of large parts that cancel.", "At Cu and Zn, a coarser mesh of k-points may change the gradient by up to a quarter, or by 0.04 × 10²¹ V/m² where it is small.", "We haven't compared a gradient at Pt1, Pt2 and Pt3 with measurement, so the known error doesn't cover it.", "Where the asymmetry is near 1, Vzz's sign and axis say little."]}, "run_times": {"this_property": ["r²SCAN single point with electric field gradients (10 atoms, 2,700 k-points): 1.9 min on 16 vCPUs (Intel Xeon).", "r²SCAN single point with electric field gradients on a coarser k-mesh as a check (10 atoms, 1,600 k-points): 69 s on 16 vCPUs (Intel Xeon).", "r²SCAN single point (10 atoms, 675 k-points): 16 s on 16 vCPUs (AMD EPYC).", "Together these used 53 vCPU-minutes."]}}